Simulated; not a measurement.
{"film": "amorphous In–Ga oxide (In:Ga = 1:1)", "defect": "an oxygen vacancy", "method": "Plane-wave PAW DFT in VASP 6.6.1, with the potentials In_d, Ga_d_GW, Zn, O and H, at 450 eV, in a periodic amorphous cell of about 72 metal atoms, made self-consistent at the one k-point (¼, ¼, ¼). Each run begins with a rough one in PBEsol, which in a charged cell gives a BRMIX warning, as it starts from neutral atoms. Every run is a single point at a structure that r²SCAN relaxed in our DFT code, in a cell that a learned potential had quenched. A defect's structure is a minimum from a search about one site. It needn't be the lowest there, nor its charge the stable one. The cell has one defect for about 100 O, and a uniform background cancels any charge. Its O are matched to the perfect film's by the least movement, which also names any vacant site, and a distance from the defect is from the nearest of that site and its H. The O K edge is the absorption of X-rays by one O's 1s electron, in the dipole approximation, as the mean of three polarisations. The cell is made self-consistent, without spin, with a whole 1s electron or half of one taken from that O and from the cell, in the meta-GGA r²SCAN or LAK. With that density held, the empty levels are found at four special k-points. A line's energy is its level, plus the cost in total energy of the whole hole in the same functional, plus one constant for each method, which puts crystalline ZnO's highest peak at 537.6 eV, the median of seven published spectra, which span 1.1 eV. Lines are Gaussians, 1 eV wide at half height, and there are no vibrations or excitations of a second electron. Everything is for 528 to 548 eV. The edge is where the cross-section first reaches 0.25 Mb, the mean energy is weighted by it, and a peak is a maximum that stands out by 3% of the highest. An initial-state shift is the depth of r²SCAN's 1s level with no hole, less the mean in the perfect cell. For that, the levels of the half of the atoms that lie furthest from the defect are aligned with the perfect cell's. The O is the hydroxyl's, or at a vacancy the one within 4 Å whose level the vacancy changes most, up or down. It's compared with the O at the same site of the perfect film. A film's spectrum would be the mean over all its O. The initial-state shifts aren't corrected for the charged defect's periodic images or background. In, Ga and Zn count as bonded to O within 2.65, 2.35 and 2.5 Å, and to H within 2.45, 2.2 and 2.25, and H to O within 1.3.", "film's_making": "The film is modelled by 8 cubic, periodic and stoichiometric cells of 180 atoms, with no surface and no hydrogen of their own. A learned potential cooled each from a melt, at 10 K/ps from 1,900 to 700 K, at no pressure. r²SCAN relaxed the cells to zero pressure, though a cube keeps a shear stress of about 1 GPa, and aged them: it put a vacancy (neutral, and +2) or a proton at each O, or a hydride beside each metal atom, relaxed, undid that and relaxed again, and kept any form that was over 0.04 eV lower with no O–O or metal–metal bond. A wider search can still find lower ones. A sputtered or ALD film isn't made so, and its structure may differ.", "known_errors": "At three sites in r²SCAN with a whole hole, a 3×3×3 mesh in place of the four k-points changed the cross-section by 1% on average, and moved the edge and peaks by at most 0.1 eV, though a faint peak can come or go. No larger cell was tried, and no second code has repeated a spectrum.", "lab_check": "Six measured peaks of crystalline β-Ga₂O₃, In₂O₃ and Mg(OH)₂ were compared with our nearest ones. On the scale that we had fixed beforehand, from the highest peaks of ZnO and MgO, r²SCAN's with a whole hole were 1.0 eV off on average, or 30% of the peaks' spacing, which misses our bar of 15%. That matched different peaks of MgO, so after seeing the spectra we set the scale here on ZnO alone. On it the miss is 0.5 eV (15%) with a whole hole in either functional, which is no fresh test. Half a hole does as well on the oxides, but gives no separate first peak in the hydroxide. The heights weren't checked, and we found no measured spectrum of a film like these or of a defect.", "series": "O K edges: oxygen vacancies in amorphous In–Ga oxide (In:Ga = 1:1)", "cell": {"name": "cell 4, site 108", "atoms_with_no_defect": "In36 Ga36 O108", "side_Å": 13.31, "film's_density_g/cm³": 6.02}, "charge": "+2", "metals_about_the_vacant_site_in_the_perfect_film": "In4", "atoms_within_4_Å_of_the_defect_or_described_below,_by_their_numbers_in_this_cell,_xyz_in_Å": "the vacant site: 0.00 0.00 0.00; O 132: -1.17 0.77 1.46; O 79: 1.08 -1.74 -0.06; O 163: 0.45 1.52 -1.33; In 18: 0.39 -0.73 1.90; In 1: 2.05 0.08 -0.91; O 158: 2.09 0.39 1.20; In 33: -1.23 2.17 -0.04; In 22: -0.28 -2.14 -1.59; O 165: 1.30 -1.01 -2.73; O 177: -2.19 -1.41 -2.04; O 108: -1.08 -2.27 2.17; O 112: -2.65 1.58 -1.51; Ga 40: 0.18 1.98 -3.10; Ga 36: -2.48 0.28 -2.77; O 94: 0.03 0.35 3.72; Ga 66: -1.45 1.38 3.30; O 152: -1.38 -3.65 -0.41; Ga 65: 3.02 1.82 1.77; Ga 64: 2.36 -3.16 0.21", "O": "atom 79", "is": "the most changed O within 4 Å", "neighbours_(and_how_many_O_each_metal_has)": "Ga at 1.93 Å (4 O), In at 2.08 Å (5 O), In at 2.22 Å (6 O), In at 2.32 Å (6 O)", "from_the_defect_Å": 2.05, "in_the_perfect_film": "Ga at 1.84 Å (4 O), In at 2.08 Å (6 O), In at 2.23 Å (7 O), In at 2.37 Å (6 O)", "moved_from_there_Å": 0.46, "initial-state_shift_in_r²SCAN_eV": 0.65, "of_which_the_change_from_the_perfect_film_eV": 0.68, "absorption_in_the_perfect_film": {"cross-section_in_Mb_at_every_0.5_eV_from_528_eV": {"r²SCAN, whole hole": "0.00 0.00 0.00 0.00 0.00 0.02 0.06 0.12 0.23 0.39 0.59 0.76 0.82 0.86 0.78 0.63 0.60 0.70 0.88 1.01 0.95 0.86 0.81 0.72 0.64 0.61 0.56 0.50 0.49 0.45 0.39 0.37 0.36 0.33 0.30 0.29 0.27 0.25 0.25 0.25 0.24", "r²SCAN, half a hole": "0.00 0.00 0.00 0.00 0.01 0.05 0.10 0.18 0.28 0.41 0.59 0.67 0.70 0.83 0.81 0.66 0.63 0.76 0.98 1.08 1.07 1.05 0.97 0.90 0.87 0.82 0.75 0.71 0.66 0.56 0.51 0.50 0.45 0.40 0.38 0.34 0.30 0.30 0.29 0.27 0.27", "LAK, whole hole": "0.00 0.00 0.00 0.00 0.00 0.02 0.07 0.12 0.23 0.37 0.57 0.76 0.82 0.83 0.74 0.63 0.62 0.71 0.86 0.96 0.90 0.81 0.75 0.67 0.61 0.58 0.54 0.50 0.49 0.45 0.39 0.36 0.34 0.31 0.29 0.29 0.27 0.25 0.24 0.24 0.23"}, "peaks_in_eV_(and_Mb)": {"r²SCAN, whole hole": "534.5 (0.86), 537.5 (1.01)", "r²SCAN, half a hole": "534.7 (0.85), 537.5 (1.08)", "LAK, whole hole": "534.3 (0.84), 537.5 (0.96)"}, "edge_eV": {"r²SCAN, whole hole": 532.07, "r²SCAN, half a hole": 531.85, "LAK, whole hole": 532.09}, "mean_energy_eV": {"r²SCAN, whole hole": 538.56, "r²SCAN, half a hole": 538.86, "LAK, whole hole": 538.54}}, "absorption_with_the_defect": {"cross-section_in_Mb_at_every_0.5_eV_from_528_eV": {"r²SCAN, whole hole": "0.00 0.00 0.00 0.00 0.00 0.01 0.05 0.13 0.21 0.35 0.61 0.95 1.25 1.31 1.03 0.76 0.63 0.60 0.73 0.79 0.72 0.63 0.56 0.57 0.54 0.51 0.53 0.49 0.44 0.39 0.33 0.28 0.30 0.34 0.38 0.39 0.39 0.38 0.33 0.30 0.29", "r²SCAN, half a hole": "0.00 0.00 0.00 0.00 0.00 0.02 0.08 0.16 0.27 0.40 0.57 0.72 0.95 1.31 1.39 1.10 0.75 0.69 0.89 1.00 0.90 0.74 0.73 0.73 0.70 0.70 0.67 0.61 0.55 0.47 0.38 0.36 0.39 0.44 0.46 0.47 0.45 0.39 0.35 0.33 0.31", "LAK, whole hole": "0.00 0.00 0.00 0.00 0.00 0.01 0.07 0.14 0.21 0.36 0.63 0.96 1.23 1.23 0.96 0.75 0.63 0.59 0.72 0.76 0.67 0.58 0.52 0.54 0.51 0.48 0.50 0.48 0.43 0.38 0.32 0.28 0.30 0.35 0.39 0.39 0.39 0.37 0.32 0.30 0.28"}, "peaks_in_eV_(and_Mb)": {"r²SCAN, whole hole": "534.3 (1.33), 537.4 (0.79), 545.5 (0.39)", "r²SCAN, half a hole": "534.8 (1.42), 537.5 (1.00), 545.5 (0.47)", "LAK, whole hole": "534.2 (1.28), 537.3 (0.77), 545.3 (0.39)"}, "edge_eV": {"r²SCAN, whole hole": 532.2, "r²SCAN, half a hole": 531.93, "LAK, whole hole": 532.17}, "mean_energy_eV": {"r²SCAN, whole hole": 538.43, "r²SCAN, half a hole": 538.64, "LAK, whole hole": 538.41}}, "change_from_the_perfect_film_eV": {"edge": {"r²SCAN, whole hole": 0.13, "r²SCAN, half a hole": 0.08, "LAK, whole hole": 0.08}, "mean energy": {"r²SCAN, whole hole": -0.13, "r²SCAN, half a hole": -0.22, "LAK, whole hole": -0.13}}, "run_times": ["r²SCAN ground state, with core levels and field gradients, in VASP, 2 runs (179 to 180 atoms): 787 to 800 s each on 16 vCPUs (AMD EPYC).", "r²SCAN single point with a core hole, and its absorption at that density, in VASP, 2 runs (179 to 180 atoms): 2,351 to 3,114 s each on 16 vCPUs (AMD EPYC).", "r²SCAN single point with half a core hole, and its absorption at that density, in VASP, 2 runs (179 to 180 atoms): 2,033 to 2,120 s each on 16 vCPUs (AMD EPYC).", "LAK single point with a core hole, and its absorption at that density, in VASP, 2 runs (179 to 180 atoms): 3,482 to 5,034 s each on 16 vCPUs (Intel Xeon).", "LAK ground state, with core levels and field gradients, in VASP, 2 runs (179 to 180 atoms): 837 to 905 s each on 16 vCPUs (AMD EPYC, Intel Xeon)."]}